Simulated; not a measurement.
{"property": "hyperfine couplings of a paramagnetic defect, as ESR and ENDOR would see them", "host": "rutile SnO₂", "formula": "SnO2", "defect": "In on a site of Sn", "symbol": "In_Sn", "charge": 1, "spin_S": "1", "method": "Every coupling is calculated by DFT, and not measured, in the plane-wave PAW program VASP 6.6.1 (a patched build), with the tensors as in Szász, Hornos, Marsman and Gali (Phys. Rev. B 88, 075202). Each is under its method's name: the screened hybrid HSE06; DD-PBE0, an unscreened hybrid with a share of 1/ε∞ = 0.243 of exact exchange (with ε∞ from r²SCAN in our DFT code); the meta-GGA r²SCAN; or the GGA PBEsol. With less exact exchange a trapped carrier tends to spread further. The cell has 120 sites, on r²SCAN's lattice from our DFT code, with the Γ point alone, a cutoff of 400 eV and the PAW files In_d, O and Sn_d_GW. The starting structure and the spin came from an earlier search over sites, shapes and spins, in r²SCAN and HSE06 in our DFT code. HSE06 relaxed it at that spin, aiming at forces under 0.05 eV/Å. Each method was then made self-consistent at that one structure and spin, from HSE06's orbitals. The contact term includes VASP's perturbative term for the core's polarisation at O, which VASP finds with a GGA's potential in every method. It leaves out the frozen core's polarisation at In and Sn. No zero-field splitting is given, since this method can't give one for spins on heavier atoms or on separate anions. The calculation is scalar-relativistic, with no spin–orbit coupling, and so has no g shift and no orbital term. It has no vibrations either. Nuclear spins, moments and abundances are from EasySpin's table, after Stone (IAEA INDC(NDS)-0658 and 0650).", "lab_check": "For nuclei other than transition-metal guests' own, the method passed its check against 73 measured couplings of 45 centres: HSE06's median error in a coupling's size was 7%, with 65 within 30%. DD-PBE0's was 7%, r²SCAN's 10% and PBEsol's 19%. HSE06's median error in 16 measured quadrupole couplings' sizes was 8%, and 58 of 71 centres had the point group of their source's model. Signs weren't checked, and many of the measured values were read from abstracts or from others' tables. Another 8 measured centres have no finished calculation.", "known_error": "In tests in HSE06 on a few centres, the largest coupling of the atom with the most spin changed by up to 7% in a cell twice as large (5 centres, in SiC, AlN, Si₃N₄ and HfO₂), by up to 3% with a higher cutoff and finer grids (9 centres), and by under 1% when relaxed further (10). In the first two of those tests, weaker couplings changed by up to 11% and 6%. All of those were at the Γ point. For five more centres in smaller cells of InGaZnO₄, In₂O₃ and ZnO, three of them at a mean-value point, the higher cutoff and finer grids changed none by over 4%. In narrower gaps the spin reaches further, and the errors are larger: for Se⁺ in Si, in PBEsol, 512 sites on a mesh changed the nearest Si's coupling by about 20%, and a weaker one by over a factor of two. Each PAW file was tested on a few small radicals or free ions, against all-electron X2C in PySCF in the same functional, with the coupling's operator by our own code. Each isotope below has VASP's error in a for the worst test with s-like spin, and for the worst with pure p or d spin, whose a comes from polarisation alone, where there was such a test. Those errors are percentages of the all-electron HSE06 value, and a positive one lies on the side away from zero. With p or d spin, much of r²SCAN's and PBEsol's difference from HSE06 in a is this error in the core's treatment, so b and the atoms' spins compare the functionals more fairly. The field gradients weren't tested in that way. Quadrupole couplings of B, Zn, Ga, Ge and In may be somewhat off. Searching 61 defects again, with three times the random moves, found a lower state at 7 of their 183 stable charges (4%).", "definitions": "Couplings are for H = S·A·I, with the state's whole spin S, and include the sign of the isotope's magnetic moment. The isotropic part a is the contact term. The axial part b is half of the dipolar principal value of largest size, so an axial tensor has a + 2b along its axis and a − b across it. At g = 2, 28.0 MHz splits a line by 1 mT. Vzz is the electric field gradient's principal value of largest size, and η is |Vxx − Vyy|/|Vzz|. In the methods other than HSE06, b and Vzz are from the principal values whose axes lie nearest to HSE06's. An atom's spin is the net spin, in electrons, of all the space that is nearer to it than to any other atom, so a vacancy's is shared among its neighbours. The parts by angular momentum are those within its PAW sphere, which misses much of a diffuse orbital and can take in some of a neighbour's. Places are in Å from the defect's middle. They and the axes are in the Cartesian frame of the primitive cell below. A small v is a vacancy.", "notes": ["In PBEsol a level is partly filled, or a filled one lies above an empty one, so there the state isn't a gapped ground state at this spin."], "structure_in_HSE06": {"in_words": "One In lies on a 6-fold site of Sn, with 6 O at 2.06 to 2.31 Å.", "atoms_as_element_x_y_z_spin": ["In 0.00 0.00 0.00 -0.01", "O -0.80 0.79 -1.73 0.00", "O -0.80 0.79 1.73 0.00", "O 1.68 1.27 0.00 0.03", "O -1.24 -1.70 0.00 0.03", "O 1.13 -1.13 -1.66 0.90", "O 1.13 -1.13 1.66 0.90"]}, "spin_on_all_atoms_by_element": {"HSE06": {"In": -0.01, "O": 2.04, "Sn": -0.03}, "DD-PBE0": {"In": -0.01, "O": 2.04, "Sn": -0.03}, "r²SCAN": {"In": -0.01, "O": 2.06, "Sn": -0.05}, "PBEsol": {"In": -0.01, "O": 2.06, "Sn": -0.05}}, "isotopes": {"¹¹⁵In": {"I": "9/2", "γ/2π_MHz/T": 9.386, "Q_barn": 0.77, "natural_abundance_percent": 95.71, "tests_on_radicals": {"with s-like spin": {"all_electron_a_in_HSE06_MHz": 3007, "VASP's_error_percent": {"HSE06": -3, "r²SCAN": 0, "PBEsol": 1}}, "with pure p spin": {"all_electron_a_in_HSE06_MHz": -489, "VASP's_error_percent": {"HSE06": -3, "r²SCAN": 2, "PBEsol": -2}}, "VASP's_error_in_b_in_HSE06_percent": 0}}, "¹⁷O": {"I": "5/2", "γ/2π_MHz/T": -5.774, "Q_barn": -0.0256, "natural_abundance_percent": 0.038, "tests_on_radicals": {"with s-like spin": {"all_electron_a_in_HSE06_MHz": -275, "VASP's_error_percent": {"HSE06": 3, "r²SCAN": 15, "PBEsol": 6}}, "with pure p spin": {"all_electron_a_in_HSE06_MHz": -58.8, "VASP's_error_percent": {"HSE06": 5, "r²SCAN": 69, "PBEsol": 19}}, "VASP's_error_in_b_in_HSE06_percent": 2}}, "¹¹⁹Sn": {"I": "1/2", "γ/2π_MHz/T": -15.966, "natural_abundance_percent": 8.59, "tests_on_radicals": {"with s-like spin": {"all_electron_a_in_HSE06_MHz": -4108, "VASP's_error_percent": {"HSE06": -2, "r²SCAN": -3, "PBEsol": 4}}, "with pure p spin": {"all_electron_a_in_HSE06_MHz": -1134, "VASP's_error_percent": {"HSE06": -9, "r²SCAN": -22, "PBEsol": 8}}, "VASP's_error_in_b_in_HSE06_percent": 0}}}, "about_the_shells": "No symmetry was imposed on the runs. The approximate point group has those of the crystal's operations that keep the nearby atoms within 0.07 Å (0.2 Å in a flexible network, if its bonds match), and the main spins and their couplings within 15%, in HSE06 or on a mesh if one was run. Spins and tensors are averaged over it, since the supercell and its k-point often have less symmetry than the defect. Where they split like nuclei by more than that, the group found is too low. A shell is the nuclei of one element that lie about as far from the defect's middle and whose principal values match within about 5% of the largest, by symmetry or by chance. Its values are their mean, and its place, neighbours and axis are those of one of them. Only the defect's own atoms, those with the most spin and the most strongly coupled are given, and none that lies nearly as close to the defect's image in the next cell. The values are for one frozen structure, whose spin can be gathered on fewer atoms than ESR finds. A real centre that hops or tunnels between like distortions shows their average, and one on another of the host's sites may differ.", "approximate_point_group": "C2v", "shells": [{"nucleus": "¹¹⁵In", "count": 1, "role": "the defect's own", "place_Å": "0.00 0.00 0.00", "from_the_nearest_atom_with_the_most_spin_Å": 2.3, "neighbours": "6 O at 2.06 to 2.31 Å", "spin_on_each_atom": {"HSE06": -0.009, "DD-PBE0": -0.009, "r²SCAN": -0.01, "PBEsol": -0.007}, "spin_in_its_sphere_in_HSE06": {"s": -0.004, "p": -0.008, "d": -0.002}, "isotropic_a_MHz": {"HSE06": -44.6, "DD-PBE0": -43.8, "r²SCAN": -46.6, "PBEsol": -49.0}, "axial_b_MHz": {"HSE06": -1.1, "DD-PBE0": -1.1, "r²SCAN": -1.01, "PBEsol": -0.72}, "principal_values_in_HSE06_MHz": [-46.8, -43.8, -43.2], "axis_of_b_in_HSE06": "0.71 -0.71 0.00", "quadrupole_coupling_eQVzz/h_MHz": {"HSE06": 228, "DD-PBE0": 228, "r²SCAN": 204, "PBEsol": 187}, "η_in_HSE06": 0.06}, {"nucleus": "¹⁷O", "count": 2, "role": "the one with the most spin in HSE06", "place_Å": "1.13 -1.13 1.66", "neighbours": "2 Sn at 2.17 to 2.18 Å and 1 In at 2.31 Å", "spin_on_each_atom": {"HSE06": 0.904, "DD-PBE0": 0.902, "r²SCAN": 0.741, "PBEsol": 0.525}, "spin_in_its_sphere_in_HSE06": {"s": 0.013, "p": 0.717}, "isotropic_a_MHz": {"HSE06": -25.8, "DD-PBE0": -25.6, "r²SCAN": -43.8, "PBEsol": -9.6}, "core's_part_of_a_in_HSE06_MHz": 56.8, "axial_b_MHz": {"HSE06": -65.9, "DD-PBE0": -65.9, "r²SCAN": -54.9, "PBEsol": -37.5}, "principal_values_in_HSE06_MHz": [-158, 40.5, 39.8], "axis_of_b_in_HSE06": "0.71 0.71 0.00", "quadrupole_coupling_eQVzz/h_MHz": {"HSE06": -13.6, "DD-PBE0": -13.6, "r²SCAN": -10.1, "PBEsol": -4.69}, "η_in_HSE06": 0.29}, {"nucleus": "¹¹⁹Sn", "count": 2, "place_Å": "2.67 -2.67 1.60", "from_the_nearest_atom_with_the_most_spin_Å": 2.17, "neighbours": "6 O at 2.00 to 2.17 Å", "spin_on_each_atom": {"HSE06": -0.006, "DD-PBE0": -0.006, "r²SCAN": -0.007, "PBEsol": -0.006}, "spin_in_its_sphere_in_HSE06": {"s": -0.003, "p": -0.006, "d": -0.003, "f": 0.001}, "isotropic_a_MHz": {"HSE06": 59.8, "DD-PBE0": 59.7, "r²SCAN": 68.0, "PBEsol": 74.6}, "axial_b_MHz": {"HSE06": 2.29, "DD-PBE0": 2.26, "r²SCAN": 2.17, "PBEsol": 1.53}, "principal_values_in_HSE06_MHz": [64.3, 58.5, 56.4], "axis_of_b_in_HSE06": "0.71 -0.71 -0.06"}, {"nucleus": "¹¹⁹Sn", "count": 2, "place_Å": "0.11 -0.11 3.28", "from_the_nearest_atom_with_the_most_spin_Å": 2.18, "neighbours": "6 O at 2.01 to 2.18 Å", "spin_on_each_atom": {"HSE06": -0.006, "DD-PBE0": -0.006, "r²SCAN": -0.007, "PBEsol": -0.006}, "spin_in_its_sphere_in_HSE06": {"s": -0.003, "p": -0.006, "d": -0.003, "f": 0.001}, "isotropic_a_MHz": {"HSE06": 54.6, "DD-PBE0": 54.7, "r²SCAN": 61.5, "PBEsol": 76.1}, "axial_b_MHz": {"HSE06": 2.79, "DD-PBE0": 2.76, "r²SCAN": 2.69, "PBEsol": 2.0}, "principal_values_in_HSE06_MHz": [60.2, 53.5, 50.1], "axis_of_b_in_HSE06": "-0.55 0.55 0.63"}, {"nucleus": "¹¹⁹Sn", "count": 4, "place_Å": "2.56 2.21 -1.59", "from_the_nearest_atom_with_the_most_spin_Å": 3.64, "neighbours": "6 O at 2.05 to 2.08 Å", "spin_on_each_atom": {"HSE06": -0.001, "DD-PBE0": -0.001, "r²SCAN": -0.001, "PBEsol": -0.001}, "isotropic_a_MHz": {"HSE06": 8.57, "DD-PBE0": 8.48, "r²SCAN": 16.2, "PBEsol": 18.4}, "axial_b_MHz": {"HSE06": -0.52, "DD-PBE0": -0.52, "r²SCAN": -0.5, "PBEsol": -0.43}, "principal_values_in_HSE06_MHz": [9.25, 8.93, 7.54], "axis_of_b_in_HSE06": "0.40 0.81 -0.42"}, {"nucleus": "¹¹⁹Sn", "count": 4, "place_Å": "2.56 2.19 -4.80", "from_the_nearest_atom_with_the_most_spin_Å": 4.79, "neighbours": "6 O at 2.05 to 2.08 Å", "spin_on_each_atom": {"HSE06": 0.0, "DD-PBE0": 0.0, "r²SCAN": 0.0, "PBEsol": -0.001}, "spin_in_its_sphere_in_HSE06": {"d": 0.001}, "isotropic_a_MHz": {"HSE06": 8.59, "DD-PBE0": 8.53, "r²SCAN": 15.4, "PBEsol": 16.8}, "axial_b_MHz": {"HSE06": -0.46, "DD-PBE0": -0.47, "r²SCAN": -0.29, "PBEsol": -0.14}, "principal_values_in_HSE06_MHz": [9.11, 9.0, 7.67], "axis_of_b_in_HSE06": "-0.46 -0.56 0.69"}, {"nucleus": "¹¹⁹Sn", "count": 2, "place_Å": "2.56 -2.56 -4.80", "from_the_nearest_atom_with_the_most_spin_Å": 3.73, "neighbours": "6 O at 2.06 to 2.07 Å", "spin_on_each_atom": {"HSE06": 0.0, "DD-PBE0": 0.0, "r²SCAN": -0.001, "PBEsol": -0.001}, "isotropic_a_MHz": {"HSE06": 5.62, "DD-PBE0": 5.68, "r²SCAN": 11.5, "PBEsol": 16.1}, "axial_b_MHz": {"HSE06": -0.24, "DD-PBE0": -0.24, "r²SCAN": -0.23, "PBEsol": -0.2}, "principal_values_in_HSE06_MHz": [5.93, 5.78, 5.14], "axis_of_b_in_HSE06": "-0.40 0.40 0.83"}, {"nucleus": "¹¹⁹Sn", "count": 2, "place_Å": "-2.23 2.23 -1.62", "from_the_nearest_atom_with_the_most_spin_Å": 4.76, "neighbours": "6 O at 2.04 to 2.07 Å", "spin_on_each_atom": {"HSE06": 0.0, "DD-PBE0": 0.0, "r²SCAN": -0.001, "PBEsol": -0.001}, "isotropic_a_MHz": {"HSE06": 5.31, "DD-PBE0": 5.32, "r²SCAN": 9.64, "PBEsol": 14.7}, "axial_b_MHz": {"HSE06": 0.13, "DD-PBE0": 0.13, "r²SCAN": 0.17, "PBEsol": 0.16}, "principal_values_in_HSE06_MHz": [5.56, 5.24, 5.11], "axis_of_b_in_HSE06": "-0.67 0.67 0.33"}], "agreement_between_methods": {"about": "Each is against HSE06. The overlap is 1 − Σ|s − s′|/Σ(|s| + |s′|) over all atoms, and is 1 where their spins are the same. The counts and the mean are over the shells above that have a principal value of 5 MHz or more in HSE06, and the mean is of the changes' sizes, in the principal value whose axis lies nearest to that of HSE06's largest. DD-PBE0 has nearly HSE06's share of exact exchange in this host, so their agreement is little test.", "DD-PBE0": {"overlap_of_the_atoms'_spins": 1.0, "shells_with_the_same_sign_of_a": "8 of 8", "same_strongest_shell": true, "mean_change_in_the_largest_principal_value_percent": 1}, "r²SCAN": {"overlap_of_the_atoms'_spins": 0.84, "shells_with_the_same_sign_of_a": "8 of 8", "same_strongest_shell": true, "mean_change_in_the_largest_principal_value_percent": 45}, "PBEsol": {"overlap_of_the_atoms'_spins": 0.63, "shells_with_the_same_sign_of_a": "8 of 8", "same_strongest_shell": true, "mean_change_in_the_largest_principal_value_percent": 81}}, "host_crystal": {"space_group": "P4_2/mnm", "primitive_cell_Å": ["0.0000 0.0000 3.2007", "4.7596 0.0000 0.0000", "0.0000 4.7596 0.0000"], "supercell_matrix": [[-2, 2, -1], [2, -1, -2], [-2, -2, 1]], "nearest_image_Å": 12.4}, "run_times": ["a rough start in PBEsol or PBEsol+U, an HSE06 relaxation, and the couplings in HSE06 and then in the three other methods, in VASP (120 atoms): 6,172 s on 16 vCPUs (Intel Xeon)."]}